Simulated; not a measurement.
{"material": "amorphous Ta₅₉Y₂₂La₁₉ oxide", "nominal_atomic_percent": {"La": 6.15, "O": 67.64, "Ta": 19.09, "Y": 7.12}, "how_its_cells_were_made": "The learned potential PET-MAD-S 1.6 cooled 6 melts of about 99 atoms (starting temperature 3900 to 4400 K) at 86 to 98 K/ps, with its pressure corrected to DFT's, to 45% of their starting temperature, and then to 300 K in a few ps. VASP, in r²SCAN+rVV10 without spin, then relaxed each glass's atoms and volume at 0 K. Springs kept the hot anions from pairing. So fast a quench leaves more disorder than a real glass has, and the composition may really crystallise or unmix.", "cell": "Number 2 of 6. One cell's values scatter about the glass's.", "atoms_in_the_cell": {"La": 6, "O": 67, "Ta": 19, "Y": 7}, "structure": {"method": "A learned potential's quench, last relaxed in r²SCAN+rVV10 by our DFT code.", "cubic_cell_side_angstrom": 11.132, "positions_angstrom": {"La": [[10.69, 6.94, 1.41], [6.27, 7.65, 0.05], [10.22, 7.84, 5.84], [1.62, 10.01, 1.33], [4.4, 5.22, 5.22], [7.03, 1.78, 3.19]], "O": [[2.38, 6.86, 9.56], [9.36, 3.04, 2.54], [9.28, 1.62, 4.67], [8.61, 1.61, 8.49], [9.4, 5.71, 3.13], [3.68, 10.72, 6.06], [3.42, 4.85, 2.91], [0.39, 0.28, 11.03], [5.42, 10.62, 10.17], [6.14, 2.77, 9.44], [7.32, 8.71, 9.25], [5.97, 9.53, 7.23], [2.97, 0.73, 1.45], [6.0, 5.68, 9.41], [2.75, 1.88, 7.42], [8.27, 10.99, 6.72], [8.55, 6.95, 8.13], [11.1, 7.7, 10.21], [2.61, 1.64, 4.84], [8.09, 3.07, 6.34], [8.08, 10.51, 4.08], [4.18, 6.05, 0.14], [10.09, 5.52, 6.12], [3.64, 1.26, 10.02], [9.78, 4.92, 0.65], [2.51, 8.79, 7.29], [0.52, 4.41, 9.06], [3.67, 5.65, 7.33], [0.38, 2.77, 4.41], [8.49, 4.18, 9.25], [10.65, 3.09, 6.86], [4.11, 9.64, 0.91], [1.83, 7.66, 1.99], [1.56, 5.31, 0.93], [10.05, 9.51, 1.07], [1.01, 8.87, 4.98], [3.49, 7.35, 5.04], [4.93, 3.18, 6.82], [6.06, 0.64, 5.26], [4.92, 7.82, 8.7], [9.29, 10.11, 9.71], [2.15, 9.59, 9.71], [7.45, 3.21, 0.76], [4.65, 7.47, 2.27], [3.82, 4.07, 9.53], [7.81, 8.35, 6.09], [7.09, 8.94, 1.94], [8.69, 7.45, 11.08], [5.74, 9.11, 4.43], [10.66, 8.79, 8.0], [4.79, 2.55, 4.24], [4.89, 2.36, 1.2], [5.66, 0.01, 2.19], [0.02, 0.77, 6.53], [6.84, 5.67, 1.21], [7.32, 4.08, 3.56], [3.3, 9.75, 3.5], [9.9, 2.16, 10.9], [6.29, 6.11, 6.63], [1.77, 4.11, 6.27], [9.15, 0.48, 2.0], [5.17, 0.87, 7.77], [0.9, 2.54, 1.86], [0.41, 0.04, 3.05], [0.88, 6.73, 7.33], [7.78, 0.73, 10.79], [9.67, 8.32, 3.41]], "Ta": [[9.73, 0.12, 0.07], [4.4, 1.45, 5.82], [8.21, 2.63, 10.2], [2.77, 9.02, 5.33], [0.4, 4.93, 7.3], [4.24, 2.39, 8.68], [3.03, 6.24, 1.67], [10.74, 1.69, 2.99], [4.63, 0.46, 0.54], [8.31, 4.7, 1.94], [8.74, 9.62, 2.54], [4.01, 6.08, 9.04], [6.75, 7.67, 7.62], [4.92, 9.29, 2.69], [9.32, 8.17, 9.47], [1.28, 8.24, 8.77], [1.24, 2.18, 6.11], [9.29, 1.53, 6.64], [6.93, 10.04, 5.56]], "Y": [[5.54, 4.19, 0.09], [3.96, 10.09, 8.4], [6.94, 4.28, 7.77], [9.35, 4.01, 4.73], [3.08, 2.52, 2.72], [7.19, 10.97, 8.85], [0.34, 3.73, 11.12]]}}, "density": {"method": "The volume that VASP's r²SCAN+rVV10 gave after the learned potential's quench.", "known_error": "It was 4% from the measured density (root mean square) in 45 oxide glasses and dense films.", "g_per_cm3": 7.18}, "thermal_conductivity": {"method": "Calculated by the harmonic theory of Allen and Feldman, in r²SCAN+rVV10 without spin, by our plane-wave PAW DFT code. That relaxed the cell's atoms again at its volume, to 0.003 eV/Å, and found its force constants by perturbation theory, at 500 eV and Γ. They were interpolated to 4×4×4 wavevectors, with the long-ranged forces of the Born charges. A mode's diffusivity sums its couplings to the others by the heat flux, and we gave that sum's delta function a Gaussian's standard deviation of 1.1 meV, which is four spacings of the lower half of the modes. The modes have Bose–Einstein statistics, and the structure is frozen at every temperature. Anharmonicity, the long free paths of sound waves, any electrons' heat and a film's interfaces are left out.", "known_error": "It usually reads low, and it failed its check on films. For about 55 bulk oxide glasses at room temperature, it gave a median 0.8 of the measured value, and 0.65 to 1.1 for eight in ten. About a quarter of those were measured as diffusivities, which we multiplied by our own heat capacities. For 19 oxide and nitride films the median was 0.8 too, but that range was 0.5 to 1.6, and it predicted the changes between one laboratory's films no better than assuming none. In–Zn and In–Ga–Zn oxides read 0.45 to 0.75, and no oxide of Hf or Zr could be checked. Other temperatures are nearly unchecked, and the cold values can be much lower still, as Si₃N₄'s was at 100 K.", "at_300_k_w_per_m_k": 0.686, "along_x_y_and_z_at_300_k_w_per_m_k": [0.701, 0.671, 0.687], "by_temperature_w_per_m_k": {"100 K": 0.351, "150 K": 0.476, "200 K": 0.569, "250 K": 0.637, "300 K": 0.686, "400 K": 0.749, "500 K": 0.784, "600 K": 0.805}}, "dielectric_response": {"method": "Perturbation theory in r²SCAN+rVV10 by our DFT code, on a shifted 2×2×2 mesh, with the ions' part from the harmonic modes at Γ. One soft mode can dominate that part in a cell.", "known_error": "These weren't themselves checked against measurements. In 356 oxide cells both constants were a median 2% above those of a method in VASP, whose static constant erred by about 25% against measured oxides. That one was 1.6 to 1.8 times too high for five of nine films with much La or Zr, and only 0.4 to 0.6 of the four highest measured constants, those of Nb₂O₅, SrTa₂O₆, LaLuO₃ and a bismuth borate.", "electronic_dielectric_constant": 4.2, "static_dielectric_constant": 19.7, "mean_born_charges_e": {"La": 4.44, "O": -2.44, "Ta": 5.77, "Y": 3.89}}, "run_times": ["r²SCAN+rVV10 relaxation, perturbation theory with a field and Allen–Feldman sums in our DFT code (99 atoms): 551 s on 16 vCPUs (AMD EPYC)."]}